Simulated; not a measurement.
{"series": "La in place of the oxide's cation at the interface, for monoclinic ZrO₂ between electrodes, by the electrode", "what_changes": "the electrode", "about": "These values are gathered from the members' own records, and the series may have further members that aren't given here. A pair of members is compared in the methods that have both. The methods disagree on it if two put it in opposite orders, each by more than any stated margin, and it's otherwise too close to tell if one is within that margin. Signs are counted likewise. A percentage is null where the mean size is within the margin. Agreement between methods doesn't show that they're right.", "quantities": [{"quantity": "the formation energy at the electrode's Fermi level, with atoms from their elements, in eV", "methods_and_checks": ["Plane-wave PAW DFT, with waves that fade out about a cutoff of 510 eV and end at 561, a shifted 2×2×1 k-mesh and 0.2 eV of Gaussian smearing, extrapolated to none. The meta-GGA r²SCAN relaxed all the atoms, and so did the screened hybrid HSE06 for a defect that was put over 3.5 Å into the oxide. The other values, with the meta-GGA LAK's and the GGA PBEsol's, are single points on r²SCAN's structures. Each functional's last run had a search for lower electronic states, and a free spin unless a note says otherwise. A hybrid gives the oxide the widest gap of these, and is the least suited to the metal. Against 10 measured barriers for electrons, in stacks with stoichiometric interfaces, HSE06 was 1.34 eV off on average (42% of their size), mostly too low. That failed our check, as it did no better between like cases than predicting no change. Against 8 measured barriers for electrons, in stacks with oxidised interfaces, HSE06 was 0.80 eV off on average (25% of their size), mostly too low. That failed our check, as it did no better between like cases than predicting no change. A defect's shift of the barrier had the measured sign in 9 of 9 cases in HSE06, as a median over sites, though 7 of those medians were under 0.1 eV. No formation energy or size of a shift was checked. The members also differ in their sites' own bonding. Each stack has its own density, of 6 to 11 × 10¹³ defects per cm², and no energy is corrected to a lone defect."], "members": [{"member": "TiN(001) with 5.5 more O per nm², on the oxide's (010) face, 2.8 Å from the electrode's outer plane at interface 1, where Zr130 had seven O", "note": "In r²SCAN the bonding also changed over 5 Å from the defect (O121–Zr131), which is particular to this model, and the bands' shifts include that dipole. The barrier's shift is this form's, and not the defect's in general. In r²SCAN another form is 0.04 eV higher, and at this cell's density shifts it by +0.13 eV instead of +0.25.", "HSE06": 0.5, "LAK": 1.0, "r²SCAN": 0.74, "PBEsol": 0.53}, {"member": "TiN(001), on the oxide's (010) face, 2.7 Å from the electrode's outer plane at interface 1, where Zr132 had six O and one N", "note": "In PBEsol the oxide's inner atoms hold a little charge at the Fermi level, in the tails of the electrode's states or in states of their own. The electrode has drawn O outwards, so that the oxide's outer layers are rebuilt and have O vacancies of their own. This stack's scavenging energies on an inner site of N are for the electrode's middle plane. ", "HSE06": -0.43, "LAK": 0.08, "r²SCAN": -0.19, "PBEsol": -0.36}], "agreement": {"margin": 0.05, "all methods": {"on_each_member's_sign": {"agree": 1, "disagree": 1}, "on_each_pair's_order": {"agree": 1, "disagree": 0}}, "LAK against HSE06": {"on_each_member's_sign": {"agree": 1, "disagree": 1}, "on_each_pair's_order": {"agree": 1, "disagree": 0}, "mean_difference": 0.505, "mean_absolute_difference_as_percent_of_the_mean_size": 108.6, "mean_absolute_difference_in_changes_between_members_as_percent_of_their_mean_size": 1.1}, "r²SCAN against HSE06": {"on_each_member's_sign": {"agree": 2, "disagree": 0}, "on_each_pair's_order": {"agree": 1, "disagree": 0}, "mean_difference": 0.24, "mean_absolute_difference_as_percent_of_the_mean_size": 51.6, "mean_absolute_difference_in_changes_between_members_as_percent_of_their_mean_size": 0.0}, "PBEsol against HSE06": {"on_each_member's_sign": {"agree": 2, "disagree": 0}, "on_each_pair's_order": {"agree": 1, "disagree": 0}, "mean_difference": 0.05, "mean_absolute_difference_as_percent_of_the_mean_size": 10.8, "mean_absolute_difference_in_changes_between_members_as_percent_of_their_mean_size": 4.3}}}, {"quantity": "the shift of the electron barrier at the nearer interface, scaled in proportion to 10¹⁴ defects per cm², in eV", "methods_and_checks": ["Plane-wave PAW DFT, with waves that fade out about a cutoff of 510 eV and end at 561, a shifted 2×2×1 k-mesh and 0.2 eV of Gaussian smearing, extrapolated to none. The meta-GGA r²SCAN relaxed all the atoms, and so did the screened hybrid HSE06 for a defect that was put over 3.5 Å into the oxide. The other values, with the meta-GGA LAK's and the GGA PBEsol's, are single points on r²SCAN's structures. Each functional's last run had a search for lower electronic states, and a free spin unless a note says otherwise. A hybrid gives the oxide the widest gap of these, and is the least suited to the metal. Against 10 measured barriers for electrons, in stacks with stoichiometric interfaces, HSE06 was 1.34 eV off on average (42% of their size), mostly too low. That failed our check, as it did no better between like cases than predicting no change. Against 8 measured barriers for electrons, in stacks with oxidised interfaces, HSE06 was 0.80 eV off on average (25% of their size), mostly too low. That failed our check, as it did no better between like cases than predicting no change. A defect's shift of the barrier had the measured sign in 9 of 9 cases in HSE06, as a median over sites, though 7 of those medians were under 0.1 eV. No formation energy or size of a shift was checked. The members also differ in their sites' own bonding. Each stack has its own density, of 6 to 11 × 10¹³ defects per cm², and no energy is corrected to a lone defect."], "members": [{"member": "TiN(001) with 5.5 more O per nm², on the oxide's (010) face, 2.8 Å from the electrode's outer plane at interface 1, where Zr130 had seven O", "note": "In r²SCAN the bonding also changed over 5 Å from the defect (O121–Zr131), which is particular to this model, and the bands' shifts include that dipole. The barrier's shift is this form's, and not the defect's in general. In r²SCAN another form is 0.04 eV higher, and at this cell's density shifts it by +0.13 eV instead of +0.25.", "HSE06": 0.3, "LAK": 0.27, "r²SCAN": 0.27, "PBEsol": 0.25}, {"member": "TiN(001), on the oxide's (010) face, 2.7 Å from the electrode's outer plane at interface 1, where Zr132 had six O and one N", "note": "In PBEsol the oxide's inner atoms hold a little charge at the Fermi level, in the tails of the electrode's states or in states of their own. The electrode has drawn O outwards, so that the oxide's outer layers are rebuilt and have O vacancies of their own. This stack's scavenging energies on an inner site of N are for the electrode's middle plane. ", "HSE06": 0.01, "LAK": 0.02, "r²SCAN": 0.02, "PBEsol": 0.02}], "agreement": {"margin": 0.02, "all methods": {"on_each_member's_sign": {"agree": 1, "disagree": 0, "too_close_to_tell": 1}, "on_each_pair's_order": {"agree": 1, "disagree": 0}}, "LAK against HSE06": {"on_each_member's_sign": {"agree": 1, "disagree": 0, "too_close_to_tell": 1}, "on_each_pair's_order": {"agree": 1, "disagree": 0}, "mean_difference": -0.01, "mean_absolute_difference_as_percent_of_the_mean_size": 12.9, "mean_absolute_difference_in_changes_between_members_as_percent_of_their_mean_size": 13.8}, "r²SCAN against HSE06": {"on_each_member's_sign": {"agree": 1, "disagree": 0, "too_close_to_tell": 1}, "on_each_pair's_order": {"agree": 1, "disagree": 0}, "mean_difference": -0.01, "mean_absolute_difference_as_percent_of_the_mean_size": 12.9, "mean_absolute_difference_in_changes_between_members_as_percent_of_their_mean_size": 13.8}, "PBEsol against HSE06": {"on_each_member's_sign": {"agree": 1, "disagree": 0, "too_close_to_tell": 1}, "on_each_pair's_order": {"agree": 1, "disagree": 0}, "mean_difference": -0.02, "mean_absolute_difference_as_percent_of_the_mean_size": 19.4, "mean_absolute_difference_in_changes_between_members_as_percent_of_their_mean_size": 20.7}}}]}